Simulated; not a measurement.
{"formula": "Tl2SrCrCl6", "space_group": "P-1", "property": "magnetic ground state among collinear orders", "method": {"name": "r²SCAN+U+rVV10 (U = 1 eV on Cr)", "program": "dft", "known_error": "On oxides and halides with a U in our tests, it told rightly whether a magnet has a net moment or is an antiferromagnet in 158 of 184, missed measured ordered moments by 0.3 μB on average, and gave an order to 10 of 11 that really have none. Its competing phases and elements may have used any of our builds. Put on one zero, their energies agreed within 0.13 meV per atom in nine of ten, but about one magnetic run in fifty ended in another state."}, "notes": ["The moments are spins alone, and a site's is that within a sphere whose radius is about 0.4 of its atom's shortest bond.", "The values with spin–orbit coupling rest on a further run, with no atom moved and the spins started along c. All the others leave it out.", "In our tests on five chlorides and bromides, the gap in r²SCAN with a U was up to 1.5 eV too narrow."], "caution": "Some of these results are doubtful; see the notes after them.", "values": {"magnetic_order": "ferromagnetic", "kind_of_order_is_decided_in_this_method": false, "net_moment_μB_per_formula_unit": 4.0, "magnetisation_T": 0.17, "site_moments_μB": {"Cr": 3.44}, "with_spin_orbit": {"sizes_of_spin_moments_μB": {"Cr": 3.44}, "net_spin_moment_μB_per_formula_unit": 4.0}, "without_it_on_the_same_k_points": {"sizes_of_spin_moments_μB": {"Cr": 3.44}, "net_spin_moment_μB_per_formula_unit": 4.0}, "list_of_orders": [{"order": "spins opposed in none of the Cr–Cr pairs at 7.10 Å, none at 7.12 Å and all at 7.39 Å", "energy_meV_per_magnetic_atom": -0.2}, {"order": "spins opposed in none of the Cr–Cr pairs at 7.10 Å, all at 7.12 Å and all at 7.39 Å", "energy_meV_per_magnetic_atom": -0.2}, {"order": "spins opposed in all of the Cr–Cr pairs at 7.10 Å, none at 7.12 Å and all at 7.39 Å", "energy_meV_per_magnetic_atom": -0.1}, {"order": "spins opposed in none of the Cr–Cr pairs at 7.10 Å, all at 7.12 Å and none at 7.39 Å", "energy_meV_per_magnetic_atom": 0.0}, {"order": "parallel spins", "energy_meV_per_magnetic_atom": 0}]}, "structure": {"cell": {"a": 7.102, "b": 7.12, "c": 7.392, "alpha": 118.49, "beta": 116.92, "gamma": 90.33}, "sites": [["Tl", "2i", 0.2702, 0.7372, 0.5003], ["Sr", "1a", 0, 0, 0], ["Cr", "1e", 0.5, 0.5, 0], ["Cl", "2i", 0.1826, 0.3252, 0.9611], ["Cl", "2i", 0.2827, 0.2909, 0.5041], ["Cl", "2i", 0.3506, 0.8053, 0.0144]], "relaxed_in": "r²SCAN+U+rVV10 (U = 1 eV on Cr)", "starting_structure": "a calculated one from the Alexandria database"}, "ground_state": {"method": "r²SCAN+U+rVV10", "program": "dft", "energy_above_hull_meV_per_atom": 52}, "notes_on_the_results": {"notes": ["By their coarse meshes of k-points, the list's energies can be several meV off.", "The magnetic order is undecided, since the lowest states are too close to rank with confidence. One of them has opposed spins and no net moment, and the values are for another. The spins lie 7.1 Å or more apart and hardly couple, so they would be paramagnetic at all but the lowest temperatures.", "No state is clearly lower than this one, of those found from eight collinear starts. The list's distances and energies, per Cr, are from rougher runs with fewer k-points, on the structure relaxed from parallel spins. With the full k-points, and relaxed only where that promised a gain, the best other state lies 0.2 meV per Cr lower. That is so slight that parallel spins are shown by convention. In the rougher runs, an opposed order at 0.0 meV per Cr has a gap in r²SCAN+U+rVV10 that is 0.19 eV wider than parallel spins'. The list leaves out further states, from 0.0 up.", "The electrons with a U may settle in several states, and this is the lowest that a search found in this cell."]}}